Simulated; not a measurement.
{"formula": "Ce4Ga2O4S5", "space_group": "P1", "property": "plasma frequency and Fermi velocity", "method": {"name": "r²SCAN", "program": "The DFT code and BoltzTraP2 26.3.1", "known_error": "In our tests on 28 metals, its plasma frequencies missed the measured ones by 13% in the median and were mostly too high, most of all in the magnets Fe and FeSn, at 1.7 and 2.6 times the measured."}, "notes": ["BoltzTraP2 interpolated the bands from 1082 irreducible k-points. The sums over the Fermi surface are at 300 K, without spin–orbit coupling. The plasma frequency is Drude's, unscreened. All electrons are taken to have one mean free path λ, which isn't calculated. Correlations that make electrons heavier are left out.", "These are the figures of the magnetic order that is given, and can change much with that order.", "Where Ce's 4f states lie at the Fermi level, their correlation can make the real velocity and plasma frequency far lower.", "The remaining notes are on the crystal's structure and ground state.", "r²SCAN leaves the 4f electron of trivalent Ce at the Fermi level, which can make an insulator a metal. A partly filled 4f shell has several states in r²SCAN, and a calculation can end in one that is up to 0.1 eV per atom above the lowest.", "r²SCAN can give a metal moments that are too large, or that the real one lacks, and can choose the wrong order."], "caution": "The crystal's structure or ground state is in some doubt; see the notes after the results.", "structure": {"cell": {"a": 3.897, "b": 7.871, "c": 9.594, "alpha": 101.66, "beta": 101.71, "gamma": 90.27}, "sites": [["Ce", "1a", 0, 0, 0], ["Ce", "1a", 0.0035, 0.4969, 0.0076], ["Ce", "1a", 0.3655, 0.6772, 0.7259], ["Ce", "1a", 0.3683, 0.1862, 0.7269], ["Ga", "1a", 0.0199, 0.2522, 0.366], ["Ga", "1a", 0.6859, 0.7333, 0.365], ["O", "1a", 0.433, 0.9611, 0.8609], ["O", "1a", 0.439, 0.4652, 0.8702], ["O", "1a", 0.9339, 0.7133, 0.8647], ["O", "1a", 0.9367, 0.2133, 0.8652], ["S", "1a", 0.1787, 0.5707, 0.3626], ["S", "1a", 0.5764, 0.2705, 0.1446], ["S", "1a", 0.5711, 0.7973, 0.1448], ["S", "1a", 0.7909, 0.9064, 0.5844], ["S", "1a", 0.7961, 0.3863, 0.5872]], "relaxed_in": "r²SCAN", "starting_structure": "a calculated one from the Materials Project"}, "values": {"plasma_frequency_eV": 0.48, "rms_fermi_velocity_1e5_m_per_s": 0.46, "resistivity_times_mean_free_path_1e-16_ohm_m2": 106, "lowest_plasma_frequency_eV": 0.33, "highest_plasma_frequency_eV": 0.57, "resistivity_times_mean_free_path_along_best_axis_1e-16_ohm_m2": 81.2, "resistivity_times_mean_free_path_along_worst_axis_1e-16_ohm_m2": 207, "spin_polarisation_of_current_percent": 100}, "ground_state": {"method": "r²SCAN", "program": "dft", "energy_above_hull_meV_per_atom": 43, "magnetic_order": "ferromagnetic", "kind_of_order_is_decided_in_this_method": false}, "notes_on_the_results": {"notes": ["The plasma frequency is 0.57 eV at 8° from [10−1], 0.52 at 30° from the normal to the bc plane and 0.33 at 10° from the normal to the ac plane, with a root mean square of 0.48.", "The resistivity times λ is 81.2 × 10⁻¹⁶ Ω m² at 13° from c, 90.5 at 13° from the normal to the bc plane and 207 at 6° from the normal to the ac plane, with a harmonic mean of 106.", "The mean plasma frequency is 0.48 eV for the majority spin and 0.00 eV for the minority spin, which add in squares. In these sums the two spins have 0.79 and 0.00 states per eV and atom. With one relaxation time, the current's spin polarisation is 100%, in favour of the majority spin.", "The remaining notes are on the crystal's structure and ground state.", "The magnetic order is undecided, since the lowest states are too close to rank with confidence."]}, "run_times": {"this_property": ["r²SCAN single point with band energies, 6 runs (15 atoms, 416 k-points, spin-polarised): from 4.0 min (bands at 146 k-points) to 8.4 min (bands at 320 k-points) on 16 vCPUs (Intel Xeon), summing to 39 min.", "BoltzTraP2, band interpolation and Boltzmann transport, 3 runs (15 atoms, 10 bands): from 2 s (146 irreducible k-points) to 7 s (1,082 irreducible k-points) on 4 vCPUs (AMD EPYC), summing to 12 s.", "Together these used 10 vCPU-hours."]}}